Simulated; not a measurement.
{"series": "Guests making the same hops into vacancies of amorphous Ta₇₅Si₂₅, in which only the guest changes", "guest": "Al", "host": "amorphous Ta₇₅Si₂₅", "what": "One Al atom on a site of Ta, hopping into a vacancy of that site's element beside it. A real glass needn't diffuse by vacancies, which can close up, above all when it's warm.", "method": "Plane-wave PAW DFT in our DFT code, in neutral cells at the host's own lattice, with a Gaussian smearing of 0.1 eV and no vibrational terms. r²SCAN relaxed the atoms to about 0.025 eV/Å, and ran climbing-image elastic bands to 0.06, at the one k-point (¼, ¼, ¼) and without the program's default test that a top has only one unstable direction. Its energies are single points with a search for lower electronic states, on a shifted 2×2×2 mesh, with a smooth cutoff centred on 510 eV, and are extrapolated to no smearing. PBEsol and RPBE have the same structures, scaled to the host's volume in that functional, with no relaxation or search of their own, so a very low barrier can come out negative. They start from r²SCAN's state, or for a foreign guest from V to Ni afresh, with a moment on it.", "search": "The learned potential PET-MAD-S 1.6 tried 24 random vacancies, each with up to three of its nearest like atoms. 19 stayed open at both ends of a hop with a barrier, and each took its easiest such hop. r²SCAN ran 12 of them for the host's own atom, and these are among those that it confirmed. So they aren't a fair sample of all its sites, and probably favour that atom over a guest. A guest starts from that atom's band. The potential also relaxed three bowed paths for it, and r²SCAN ran the lowest that went another way, if that was about as low. Other neighbours' hops, and the vacancy's way back round the guest, weren't tried.", "definitions": "The substitution energy is that of exchanging a host atom for the guest, with both elements as reservoirs. It and the binding count from any lower state to which the host relaxed once its atom was put back (host_settled_by_eV). A vacancy's formation energy is against its own element too. The binding is positive where the guest makes the vacancy cheaper to form. The barrier is the path's top over its start. The activation over the host's own atom is the guest's barrier, less that atom's on the same hop and less the binding. An element's reference is its crystal, relaxed in each functional: face-centred cubic Al; body-centred cubic Ta. A rate is (kT/h) exp(−barrier/kT), with that prefactor assumed, for a guest that is already at the start. It ignores the hop back, and so is no rate of diffusion. Neighbours lie within 0.45 Å of the sum of the two covalent radii. Charges and volumes are Bader's, and are null where the program warned of unstable basins at or beside the guest, and for Be, whose charges proved erratic. Moments are Hirshfeld's, and in a host that is otherwise no magnet a small one on the cell alone may be an artefact. atoms_near lists those within 3.6 Å of the guest, by their x, y and z from it in Å. band is at the one k-point, and gives each image's distance of the guest from its start in Å, and its energy in eV. Of the other bands, an unfinished one was usually stopped as too high, so its top is no saddle, and one to no well ends under 0.05 eV below its top. band's_warnings are the program's own codes. estimated_change_at_a_relaxed_volume_eV comes from the pressures and the bulk modulus, and isn't included in any value.", "lab_check": "This sort of host hasn't been checked. In metallic glasses, changes between guests in the main method's mean activation over the host's own atom missed those in measured activation energies of diffusion by 105% of their size.", "known_errors": "Sites differ, and one guest's barriers in one host scatter by a median 60% of their mean. A missed path leaves a barrier too high. Twice as many bowed paths from another seed moved 48 barriers by a mean of 0.000 eV (0.0% of their mean size). Going from the one k-point to the mesh moved 1309 barriers of voids and vacancies by a mean of 0.05 eV (5% of their mean size), and a 3×3×3 mesh then moved 16 voids' barriers by a mean of 0.02 eV (1% of their mean size). VASP's r²SCAN, on the same structures, differed from 23 barriers by a mean of 0.005 eV (0.5% of their mean size). The test of a top's order left 13 voids' barriers unchanged, 12 of them in metallic glasses. Three more, in trial cells of nitrides, gave no comparison, as the repeat found a lower start. No larger cell was tried.", "the_host": {"cells": "3 periodic cells with no surface, chosen from four or five for a low energy and no strong Bragg peak, though so small a cell can be partly ordered or demixed. Learned potentials quenched them from the melt (NEP89, under 1 GPa, at about 4 and 60 K/ps). The learned PET-MAD-S 1.6 annealed each briefly and kept whichever of 770 or more local disturbances, swaps of unlike atoms among them, lowered it, and r²SCAN relaxed it to about zero stress. Such a glass can still settle further, and a deposited film can be more porous, less pure or crystalline.", "atoms_in_a_cell": {"Si": 25, "Ta": 75}, "in_r²SCAN_without_spin": {"density_g_cm3": 13.92, "one_cell's_rough_bulk_modulus_GPa": 210, "states_at_the_Fermi_level_per_eV_and_atom": 0.59, "mean_Bader_charges_e": {"Si": -1.31, "Ta": 0.44}}}, "over_the_hops": {"on_Ta_sites": {"substitution_energy_eV": {"count": 4, "mean": {"r²SCAN": -0.06, "PBEsol": -0.05, "RPBE": -0.02}, "r²SCAN's_range": [-0.76, 0.76], "r²SCAN's_standard_error": 0.34, "methods'_agreement_beyond_0.05_eV": {"on_each_member's_sign": {"agree": 4, "disagree": 0}, "on_each_pair's_order": {"agree": 6, "disagree": 0}}}, "binding_to_the_vacancy_eV": {"count": 3, "mean": {"r²SCAN": 0.06, "PBEsol": 0.06, "RPBE": 0.08}, "r²SCAN's_range": [-0.28, 0.48], "r²SCAN's_standard_error": 0.22, "methods'_agreement_beyond_0.05_eV": {"on_each_member's_sign": {"agree": 2, "disagree": 0, "too_close_to_tell": 1}, "on_each_pair's_order": {"agree": 3, "disagree": 0}}}, "barrier_eV": {"count": 3, "mean": {"r²SCAN": 0.39, "PBEsol": 0.31, "RPBE": 0.33}, "r²SCAN's_range": [0.06, 0.78], "r²SCAN's_standard_error": 0.21, "methods'_agreement_beyond_0.05_eV": {"on_each_member's_sign": {"agree": 2, "disagree": 0, "too_close_to_tell": 1}, "on_each_pair's_order": {"agree": 3, "disagree": 0}}}, "activation_over_the_host's_own_atom_eV": {"count": 3, "mean": {"r²SCAN": -0.17, "PBEsol": -0.19, "RPBE": -0.23}, "r²SCAN's_range": [-1.03, 0.72], "r²SCAN's_standard_error": 0.51, "methods'_agreement_beyond_0.05_eV": {"on_each_member's_sign": {"agree": 3, "disagree": 0}, "on_each_pair's_order": {"agree": 3, "disagree": 0}}}}}, "hops": [{"hop": 1, "cell": 1, "between_sites_of": "Ta", "barrier_eV": {"r²SCAN": 0.78, "PBEsol": 0.61, "RPBE": 0.69}, "end_over_start_eV": {"r²SCAN": 0.64, "PBEsol": 0.47, "RPBE": 0.56}, "substitution_energy_eV": {"r²SCAN": -0.76, "PBEsol": -0.67, "RPBE": -0.62}, "binding_to_the_vacancy_eV": {"r²SCAN": -0.03, "PBEsol": -0.02, "RPBE": 0.05}, "activation_over_the_host's_own_atom_eV": {"r²SCAN": 0.72, "PBEsol": 0.6, "RPBE": 0.56}, "barrier_of_the_host's_own_atom_eV": {"r²SCAN": 0.08, "PBEsol": 0.02, "RPBE": 0.08}, "vacancy's_formation_energy_with_no_guest_eV": {"r²SCAN": 2.82, "PBEsol": 2.83, "RPBE": 2.61}, "log10_of_the_hop's_rate_per_s": {"100 °C": {"r²SCAN": 2.4, "PBEsol": 4.7, "RPBE": 3.6, "spread": 2.3}, "400 °C": {"r²SCAN": 7.3, "PBEsol": 8.6, "RPBE": 8.0, "spread": 1.3}}, "in_r²SCAN": {"with_no_vacancy": {"distance_from_the_site_Å": 0.2, "neighbours": {"Si": {"count": 2, "shortest_Å": 2.61, "mean_Å": 2.62}, "Ta": {"count": 9, "shortest_Å": 2.66, "mean_Å": 2.86}}, "charge_e": 0.84, "volume_Å³": 10.3, "moment_μB": 0.0}, "at_the_start": {"neighbours": {"Si": {"count": 2, "shortest_Å": 2.61, "mean_Å": 2.66}, "Ta": {"count": 8, "shortest_Å": 2.71, "mean_Å": 2.92}}, "charge_e": 0.7, "volume_Å³": 12.8, "moment_μB": 0.0, "atoms_near": "Si -0.74 -1.69 -1.84; Si -1.77 2.05 0.08; Ta -2.03 0.16 1.79; Ta 1.26 0.30 -2.48; Ta -1.45 -2.37 0.64; Ta 2.54 1.18 0.53; Ta 0.20 1.97 2.10; Ta 0.51 2.60 -1.20; Ta 0.53 -1.43 2.65; Ta -1.79 0.66 -2.65; Si 3.21 -1.01 -1.15; Ta -3.51 -0.30 -0.67"}, "at_the_top": {"neighbours": {"Si": {"count": 2, "shortest_Å": 2.58, "mean_Å": 2.61}, "Ta": {"count": 5, "shortest_Å": 2.73, "mean_Å": 2.88}}, "charge_e": 0.83, "volume_Å³": 12.9, "moment_μB": 0.0, "atoms_near": "Si -1.81 -0.34 -1.80; Si 2.33 0.17 -1.24; Ta -0.42 -0.23 2.68; Ta -2.43 -1.21 0.65; Ta 1.45 2.39 0.46; Ta 0.20 1.49 -2.50; Ta 2.78 0.10 1.38; Si 1.48 -1.91 2.03; Ta -0.57 -3.12 1.35; Ta -2.86 1.29 1.63; Ta 2.57 -2.47 -0.38"}, "moving_most_across_the_top": "the guest", "at_the_end": {"neighbours": {"Si": {"count": 2, "shortest_Å": 2.6, "mean_Å": 2.65}, "Ta": {"count": 8, "shortest_Å": 2.8, "mean_Å": 2.98}}, "charge_e": 0.92, "volume_Å³": 11.9, "moment_μB": 0.0}, "jump_Å": 2.28, "neighbours_left_behind": 5, "other_atoms_that_moved_over_1_Å": [], "band": [[0.0, 0.0], [0.2, 0.08], [0.6, 0.31], [1.2, 0.65], [1.6, 0.74], [2.1, 0.62], [2.3, 0.56]], "moved_with_spin": false, "rise_in_the_cell's_pressure_from_start_to_top_GPa": -0.28, "estimated_change_at_a_relaxed_volume_eV": {"barrier": -0.01}}}, {"hop": 2, "cell": 1, "between_sites_of": "Ta", "barrier_eV": {"r²SCAN": 0.06, "PBEsol": 0.01, "RPBE": 0.01}, "end_over_start_eV": {"r²SCAN": -0.88, "PBEsol": -0.99, "RPBE": -0.76}, "substitution_energy_eV": {"r²SCAN": 0.76, "PBEsol": 0.68, "RPBE": 0.69}, "binding_to_the_vacancy_eV": {"r²SCAN": 0.48, "PBEsol": 0.47, "RPBE": 0.46}, "activation_over_the_host's_own_atom_eV": {"r²SCAN": -1.03, "PBEsol": -0.96, "RPBE": -1.01}, "barrier_of_the_host's_own_atom_eV": {"r²SCAN": 0.61, "PBEsol": 0.51, "RPBE": 0.55}, "vacancy's_formation_energy_with_no_guest_eV": {"r²SCAN": 3.33, "PBEsol": 3.31, "RPBE": 3.03}, "log10_of_the_hop's_rate_per_s": {"100 °C": {"r²SCAN": 12.1, "PBEsol": 12.7, "RPBE": 12.8, "spread": 0.7}, "400 °C": {"r²SCAN": 12.7, "PBEsol": 13.1, "RPBE": 13.1, "spread": 0.4}}, "in_r²SCAN": {"with_no_vacancy": {"distance_from_the_site_Å": 0.2, "neighbours": {"Si": {"count": 3, "shortest_Å": 2.46, "mean_Å": 2.56}, "Ta": {"count": 9, "shortest_Å": 2.75, "mean_Å": 3.04}}, "charge_e": 1.2, "volume_Å³": 9.6, "moment_μB": 0.0}, "at_the_start": {"neighbours": {"Si": {"count": 3, "shortest_Å": 2.53, "mean_Å": 2.59}, "Ta": {"count": 7, "shortest_Å": 2.74, "mean_Å": 3.02}}, "charge_e": 1.06, "volume_Å³": 11.5, "moment_μB": 0.0, "atoms_near": "Si -1.95 1.02 1.25; Si -1.53 -1.11 -1.74; Si 1.85 -0.04 1.94; Ta 2.27 1.49 -0.30; Ta 0.41 -2.65 -0.75; Ta -0.36 2.80 -0.53; Ta -2.75 -1.44 0.53; Ta -2.71 1.17 -1.16; Ta 2.93 -1.10 -0.57; Ta -0.03 1.98 2.58"}, "at_the_top": {"neighbours": {"Si": {"count": 1, "shortest_Å": 2.48, "mean_Å": 2.48}, "Ta": {"count": 5, "shortest_Å": 2.63, "mean_Å": 2.85}}, "charge_e": 0.97, "volume_Å³": 12.2, "moment_μB": 0.0, "atoms_near": "Si -1.75 -1.34 -1.14; Ta 2.18 1.42 0.41; Ta -0.50 2.71 0.11; Ta 0.25 -2.78 -0.12; Si -1.98 0.82 1.84; Ta 2.75 -1.20 0.08; Si 1.65 -0.18 2.55; Ta -2.83 1.00 -0.52; Si -1.32 1.91 -2.33; Ta -2.89 -1.58 1.19"}, "moving_most_across_the_top": "the guest", "at_the_end": {"neighbours": {"Si": {"count": 1, "shortest_Å": 2.54, "mean_Å": 2.54}, "Ta": {"count": 8, "shortest_Å": 2.72, "mean_Å": 2.98}}, "charge_e": 0.9, "volume_Å³": 11.7, "moment_μB": 0.0}, "jump_Å": 2.06, "neighbours_left_behind": 5, "other_atoms_that_moved_over_1_Å": [], "band": [[0.0, 0.0], [0.3, 0.02], [0.7, 0.06], [1.1, -0.05], [1.6, -0.42], [1.9, -0.71], [2.0, -0.87], [2.1, -0.91]], "moved_with_spin": false, "rise_in_the_cell's_pressure_from_start_to_top_GPa": 0.14, "estimated_change_at_a_relaxed_volume_eV": {"barrier": 0.01}}}, {"hop": 3, "cell": 2, "between_sites_of": "Ta", "no_barrier": "The guest hardly rests at its start, as its path rises by under 0.05 eV, on the band or in the single points.", "no_binding": "The pair falls from its start with hardly any barrier, so that is no resting place.", "substitution_energy_eV": {"r²SCAN": -0.48, "PBEsol": -0.39, "RPBE": -0.38}, "barrier_of_the_host's_own_atom_eV": {"r²SCAN": 0.41, "PBEsol": 0.32, "RPBE": 0.41}, "vacancy's_formation_energy_with_no_guest_eV": {"r²SCAN": 3.22, "PBEsol": 3.25, "RPBE": 3.02}, "in_r²SCAN": {"with_no_vacancy": {"distance_from_the_site_Å": 0.3, "neighbours": {"Si": {"count": 1, "shortest_Å": 2.38, "mean_Å": 2.38}, "Ta": {"count": 9, "shortest_Å": 2.61, "mean_Å": 2.82}}, "charge_e": 0.62, "volume_Å³": 11.1, "moment_μB": 0.0}, "at_the_start": {"neighbours": {"Si": {"count": 1, "shortest_Å": 2.46, "mean_Å": 2.46}, "Ta": {"count": 8, "shortest_Å": 2.61, "mean_Å": 2.87}}, "charge_e": 0.65, "volume_Å³": 13.0, "moment_μB": 0.0, "atoms_near": "Si -0.54 -1.07 -2.15; Ta 1.85 0.41 1.80; Ta -1.03 -0.93 2.30; Ta -1.05 1.68 -1.84; Ta -2.59 -0.78 -0.55; Ta 2.00 1.97 -0.43; Ta -0.91 -2.93 -0.04; Ta 2.07 -2.28 0.14; Ta 1.91 -0.46 -2.50"}}}, {"hop": 4, "cell": 3, "between_sites_of": "Ta", "barrier_eV": {"r²SCAN": 0.35, "PBEsol": 0.3, "RPBE": 0.29}, "end_over_start_eV": {"r²SCAN": -0.24, "PBEsol": -0.18, "RPBE": -0.17}, "substitution_energy_eV": {"r²SCAN": 0.23, "PBEsol": 0.19, "RPBE": 0.21}, "binding_to_the_vacancy_eV": {"r²SCAN": -0.28, "PBEsol": -0.26, "RPBE": -0.26}, "activation_over_the_host's_own_atom_eV": {"r²SCAN": -0.2, "PBEsol": -0.2, "RPBE": -0.23}, "barrier_of_the_host's_own_atom_eV": {"r²SCAN": 0.83, "PBEsol": 0.76, "RPBE": 0.78}, "vacancy's_formation_energy_with_no_guest_eV": {"r²SCAN": 1.88, "PBEsol": 1.84, "RPBE": 1.73}, "log10_of_the_hop's_rate_per_s": {"100 °C": {"r²SCAN": 8.2, "PBEsol": 8.8, "RPBE": 8.9, "spread": 0.7}, "400 °C": {"r²SCAN": 10.5, "PBEsol": 10.9, "RPBE": 11.0, "spread": 0.5}}, "in_r²SCAN": {"with_no_vacancy": {"distance_from_the_site_Å": 0.2, "neighbours": {"Si": {"count": 3, "shortest_Å": 2.5, "mean_Å": 2.61}, "Ta": {"count": 7, "shortest_Å": 2.65, "mean_Å": 2.87}}, "charge_e": 1.2, "volume_Å³": 9.0, "moment_μB": 0.0}, "at_the_start": {"neighbours": {"Si": {"count": 2, "shortest_Å": 2.46, "mean_Å": 2.49}, "Ta": {"count": 7, "shortest_Å": 2.79, "mean_Å": 2.99}}, "charge_e": 1.29, "volume_Å³": 9.6, "moment_μB": 0.0, "atoms_near": "Si -0.20 -0.79 2.32; Si -0.31 -0.84 -2.36; Si 2.76 0.28 0.15; Ta 1.14 2.48 0.55; Si -0.51 2.43 -1.43; Ta -2.57 -0.64 1.12; Ta 1.76 1.07 -2.07; Ta -1.75 2.21 0.96; Ta 2.02 -1.72 -1.35; Ta -2.68 0.32 -1.44; Ta 1.93 -2.14 1.64; Ta 2.29 0.57 2.65"}, "at_the_top": {"neighbours": {"Si": {"count": 2, "shortest_Å": 2.41, "mean_Å": 2.42}, "Ta": {"count": 6, "shortest_Å": 2.72, "mean_Å": 3.0}}, "charge_e": 1.27, "volume_Å³": 10.5, "moment_μB": 0.0, "atoms_near": "Si -0.15 0.03 -2.41; Si 0.00 0.18 2.42; Ta 2.20 -0.91 -1.32; Ta -2.45 0.21 1.23; Ta 2.09 -1.31 1.73; Ta -2.46 1.15 -1.34; Si 2.87 1.07 0.24; Ta 0.45 -3.15 -0.16; Ta 1.87 1.88 -1.98; Ta 1.23 3.21 0.64; Si -0.39 3.24 -1.34; Ta -2.30 -1.55 -2.27; Ta -1.62 3.03 1.04"}, "moving_most_across_the_top": "the guest", "at_the_end": {"neighbours": {"Si": {"count": 2, "shortest_Å": 2.55, "mean_Å": 2.6}, "Ta": {"count": 9, "shortest_Å": 2.66, "mean_Å": 3.0}}, "charge_e": 1.0, "volume_Å³": 11.2, "moment_μB": 0.0}, "jump_Å": 2.02, "neighbours_left_behind": 3, "other_atoms_that_moved_over_1_Å": [], "band": [[0.0, 0.0], [0.2, 0.06], [0.5, 0.23], [0.8, 0.33], [1.2, 0.2], [1.6, -0.07], [1.9, -0.22], [2.0, -0.27]], "moved_with_spin": false, "rise_in_the_cell's_pressure_from_start_to_top_GPa": 0.06, "estimated_change_at_a_relaxed_volume_eV": {"barrier": 0.0}}}], "run_times": ["r²SCAN relaxations and elastic bands in our DFT code, for a hop into a vacancy, 6 runs (99 atoms): 29 to 43 s each on one H200.", "searches for lower electronic states, and single points in r²SCAN, PBEsol and RPBE, in our DFT code, 14 runs (99 to 100 atoms): 44 to 148 s each on one H200.", "a search for paths on the learned potential PET-MAD-S 1.6, 4 runs (99 atoms): 184 to 782 s each on 4 vCPUs (AMD EPYC).", "r²SCAN relaxations in our DFT code, of a guest on the host's site, 4 runs (100 atoms): 255 to 360 s each on 8 vCPUs (AMD EPYC, Intel Xeon).", "r²SCAN relaxations and elastic bands in our DFT code, for a hop into a vacancy, 2 runs (99 atoms): 35 to 42 s each on one H100.", "r²SCAN relaxation of an element's crystal in our DFT code, 2 runs (1 atoms): 6 to 11 s each on 8 vCPUs (AMD EPYC).", "PBEsol relaxation of an element's crystal in our DFT code, 2 runs (1 atoms): 5 to 8 s each on 8 vCPUs (AMD EPYC).", "RPBE relaxation of an element's crystal in our DFT code, 2 runs (1 atoms): 6 to 9 s each on 8 vCPUs (AMD EPYC).", "searches for lower electronic states, and single points in r²SCAN, PBEsol and RPBE, in our DFT code (100 atoms): 52 s on one H100."]}